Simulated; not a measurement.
{"formula": "Mn3RhAs4", "space_group": "P2/m", "property": "Bader charges", "method": {"name": "r²SCAN, with Bader's analysis of the density", "program": "our DFT code", "known_error": "In our tests on over 100 crystals, our DFT code's and VASP's mean charges of an element differed by 0.01 e in the median, and by about 0.3 e at most, in perchlorates, where our DFT code's match a calculation with all the electrons."}, "notes": ["Sites are numbered by element in the order of the structure's list, and are given only where an element's atoms differ by 0.05 e or more.", "A Bader charge is not an oxidation state: in a salt it's usually smaller, and in an alloy it also counts how the atoms share the space.", "Our own script averages the atoms' charges, and gives any maximum of the density on a bond between two like atoms of a non-metal or metalloid to those atoms.", "Electrons between the atoms, as in an electride, count as an atom's unless the density has a maximum there.", "The remaining notes are on the crystal's structure and ground state.", "r²SCAN can give a metal moments that are too large, or that the real one lacks, and can choose the wrong order.", "r²SCAN's large moments on Mn made several metals' volumes over 5% too large in our tests."], "caution": "The crystal's structure or ground state is in some doubt; see the notes after the results.", "values": {"mean_charges_e": {"Mn": 0.91, "Rh": -0.11, "As": -0.66}, "charges_of_unlike_sites_e": {"Mn1": 0.9, "Mn2": 0.87, "Mn3": 0.97, "As1": -0.57, "As2": -0.74}, "mean_basin_volumes_Å3": {"Mn": 11.6, "Rh": 16.4, "As": 21.8}}, "structure": {"cell": {"a": 5.609, "b": 3.793, "c": 6.5, "beta": 90.16}, "sites": [["Mn", "1a", 0, 0, 0], ["Mn", "1d", 0.5, 0, 0], ["Mn", "1f", 0, 0.5, 0.5], ["Rh", "1h", 0.5, 0.5, 0.5], ["As", "2m", 0.2648, 0, 0.3374], ["As", "2n", 0.257, 0.5, 0.8333]], "relaxed_in": "r²SCAN", "starting_structure": "a calculated one from the Open Quantum Materials Database"}, "ground_state": {"method": "r²SCAN", "program": "our DFT code", "energy_above_hull_meV_per_atom": 47, "magnetic_order": "ferromagnetic"}, "notes_on_the_results": {"notes": ["The remaining notes are on the crystal's structure and ground state.", "The crystal's relaxation moved far from the starting structure.", "The crystal's relaxation began in space group Pm with 8 atoms in the primitive cell, and ended within 0.03 Å of the higher symmetry of space group P2/m."]}, "run_times": {"this_property": ["Our DFT code, r²SCAN single point with Bader charges (8 atoms, 672 k-points, spin-polarised): 1.8 min on 16 vCPUs (AMD EPYC)."]}}